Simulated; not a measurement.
{"formula": "CdTeO3", "space_group": "Pnma", "property": "relaxed structure and ground state", "method": {"name": "vdW-DF-cx", "program": "VASP 6.6.1", "in_general": "The crystal is relaxed with density functional theory in VASP, a plane-wave PAW code, using vdW-DF-cx, a nonlocal van der Waals functional, with spin. DFT starts from a learned potential's guess (PET-MAD or PET-OMat) where that lies near the starting structure, and from the starting structure too where the guess goes far. A few collinear magnetic orders are tried wherever a moment survives, and the relaxation keeps the starting symmetry unless such an order lowers it. All this is at 0 K, for perfectly ordered crystals, without zero-point energy, spin–orbit coupling or a Hubbard U. VASP gives the energies, forces and stresses, and our own optimiser moves the atoms and the cell, with the stress corrected for the finite cutoff."}, "values": {"volume_Å3_per_atom": 14.69, "density_g_per_cm3": 6.51, "formation_energy_eV_per_atom": -1.172, "band_gap_eV": 2.57, "least_direct_gap_eV": 2.64, "magnetic_order": "none"}, "structure": {"cell": {"a": 7.365, "b": 14.457, "c": 11.035}, "sites": [["Cd", "8d", 0.0426, -0.0008, 0.2311], ["Cd", "8d", 0.2074, 0.1319, 0.9827], ["Te", "4c", 0.2041, 0.25, 0.237], ["Te", "4c", 0.4224, 0.25, 0.7327], ["Te", "8d", 0.1809, 0.0877, 0.4995], ["O", "4c", 0.1642, 0.25, 0.8546], ["O", "4c", 0.3594, 0.25, 0.0993], ["O", "8d", 0.005, 0.6485, 0.3355], ["O", "8d", 0.0577, 0.1523, 0.1745], ["O", "8d", 0.0927, 0.6041, 0.0809], ["O", "8d", 0.1305, 0.5222, 0.5917], ["O", "8d", 0.2284, 0.5068, 0.8705]], "relaxed_in": "vdW-DF-cx", "starting_structure": "a measured one from the Crystallography Open Database", "before_relaxation": {"space_group": "Pnma", "cell": {"a": 7.458, "b": 14.522, "c": 11.046}, "sites": [["Cd", "8d", 0.0352, 0.0007, 0.2329], ["Cd", "8d", 0.2169, 0.133, 0.98], ["Te", "4c", 0.1909, 0.25, 0.2336], ["Te", "4c", 0.4254, 0.25, 0.7301], ["Te", "8d", 0.194, 0.085, 0.5002], ["O", "4c", 0.16, 0.25, 0.8448], ["O", "4c", 0.3478, 0.25, 0.0982], ["O", "8d", 0.0145, 0.6492, 0.3335], ["O", "8d", 0.0596, 0.1525, 0.1743], ["O", "8d", 0.0875, 0.5951, 0.074], ["O", "8d", 0.1376, 0.5192, 0.5932], ["O", "8d", 0.2314, 0.508, 0.8686]]}}, "measured": ["Measured at 293 K: a = 7.458 Å, b = 14.522 Å and c = 11.046 Å (Poupon et al., Dalton Transactions, 2017; COD 7041643). The relaxed volume is 1.8% smaller. In the measured cell, the relaxed fractional coordinates put every atom within 0.16 Å of its measured place. One Te atom's 3 nearest O in the measured crystal lie at a mean of 1.87 Å, and in the relaxed one the same atoms lie at a mean of 1.93 Å. Either the calculation or the measurement may be at fault, since published coordinates are often much less sure than the cell."], "notes_on_the_results": {"notes": ["Relaxed CdTeO₃: space group Pnma, 80 atoms in the primitive cell, 14.69 Å³ per atom, 6.51 g/cm³", "Neighbours: Cd1 has 7 O (6 at 2.26 to 2.44 and 1 at 2.88 Å). Cd2 has 7 O at 2.24 to 2.68 Å. Te1 has 3 O (1 at 1.90 and 2 at 1.91 Å) [TeO₃ trigonal pyramid]. Te2 and Te3 have 4 O (3 at 1.91 to 2.02 and 1 at 2.33 to 2.44 Å). O1 has 2 Te at 2.02 and 2.33 Å and 2 Cd at 2.24 Å. O2, O4 and O5 have 1 Te at 1.90 to 1.91 Å and 2 Cd at 2.26 to 2.41 Å. O3 has 2 Te at 1.93 and 2.44 Å and 2 Cd at 2.44 and 2.68 Å. O6 has 1 Te at 1.92 Å and 3 Cd (1 at 2.32, 1 at 2.36 and 1 at 2.88 Å). O7 has 1 Te at 1.96 Å and 3 Cd (2 at 2.29 and 1 at 2.36 Å). The shortest Cd–Cd distance is 3.42 Å.", "Formation energy: −1.172 eV per atom, from hcp Cd (space group P6_3/mmc), trigonal Te (space group P3_121) and O₂ molecules.", "Magnetism: no moments survive from a start with parallel spins.", "Band gap (vdW-DF-cx): 2.57 eV, indirect, from Γ to the zone-boundary point k = (0, 0.5, 0.5). The least direct gap is 2.64 eV, at the zone-boundary point k = (0, 0.5, 0.5). Here k is in the reciprocal axes of the conventional cell."]}, "run_times": {"this_calculation": ["The learned potential PET-MAD, first guess at the structure, which DFT may not use (80 atoms): 26 s on 4 vCPUs (AMD EPYC).", "VASP, vdW-DF-cx single point, 2 runs (80 atoms): 11 min (4 k-points, spin-polarised, light settings) and 31 min (16 k-points) on 32 vCPUs.", "The learned potential PET-OMat, finite-difference Hessian to precondition DFT's relaxation (80 atoms): 25 s on 4 vCPUs (AMD EPYC).", "VASP, vdW-DF-cx relaxation (80 atoms, 4 k-points, 4 steps): 32 min on 32 vCPUs (Intel Xeon).", "VASP, vdW-DF-cx single point with band energies (80 atoms, 12 k-points, bands at 63 k-points): 61 min on 32 vCPUs (AMD EPYC).", "Together these used 72 vCPU-hours."]}}